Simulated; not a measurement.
{"formula": "Cu3Cr8SnS16", "space_group": "R3m", "property": "magnetic moments under pressure", "method": {"name": "r²SCAN, from cells of slightly less and more volume with the shape and atoms relaxed, at 0 K", "program": "dft", "known_error": "In our tests of r²SCAN on three strongly magnetic metals, the net moment's fall with pressure was within 12% of the measured one in two of them, but three times too small in YFe₂, and in 29 crystals whose d ln m/d ln V was 1 or more, another meta-GGA found no magnetic order in half, and typically differed by a factor of two in the rest."}, "notes": ["The values leave out spin–orbit coupling.", "The remaining notes are on the crystal's structure and ground state.", "Without a U, r²SCAN can turn an insulating sulfide or selenide with moments into a metal, as r²SCAN did GaV₄S₈ in our tests, though most such metals had no gap in HSE06 either.", "r²SCAN can give a metal moments that are too large, or that the real one lacks, and can choose the wrong order."], "caution": "The crystal's structure or ground state is in some doubt; see the notes after the results.", "values": {"log_moment_slope_with_log_volume": 0.5, "hydrostatic_bulk_modulus_GPa": 93.5}, "structure": {"cell": {"a": 7.069, "c": 34.46}, "sites": [["Cu", "3a", 0, 0, 0], ["Cu", "3a", 0, 0, 0.1247], ["Cu", "3a", 0, 0, 0.5008], ["Cr", "3a", 0, 0, 0.3168], ["Cr", "3a", 0, 0, 0.8108], ["Cr", "9b", 0.1618, 0.8382, 0.8926], ["Cr", "9b", 0.1627, 0.8373, 0.3982], ["Sn", "3a", 0, 0, 0.6256], ["S", "3a", 0, 0, 0.1909], ["S", "3a", 0, 0, 0.4349], ["S", "3a", 0, 0, 0.6955], ["S", "3a", 0, 0, 0.9323], ["S", "9b", 0.1481, 0.8519, 0.2682], ["S", "9b", 0.1572, 0.8428, 0.7697], ["S", "9b", 0.1772, 0.8228, 0.0233], ["S", "9b", 0.1774, 0.8226, 0.5208]], "relaxed_in": "r²SCAN", "starting_structure": "a guess, made by putting other elements into another crystal's structure, and relaxing or resizing it with learned potentials"}, "ground_state": {"method": "r²SCAN", "program": "dft", "energy_above_hull_meV_per_atom": 0, "magnetic_order": "ferromagnetic", "kind_of_order_is_decided_in_this_method": false}, "notes_on_the_results": {"notes": ["With 2% less and more volume (steps of 0.02 in ln V), and the shape and atoms relaxed, in the same magnetic order, the pressure changes by +1.96 and −1.78 GPa, which is a bulk modulus of 93.5 GPa. Each 1% of volume changes a by 0.32% and c by 0.35%.", "The integral of the spin density's size, which is 0.98 μB per atom, changes by −1.00% when squeezed and by +1.01% when stretched, so d ln m/d ln V is 0.50. The net moment changes by −0.004 and +0.003 μB per formula unit.", "The remaining notes are on the crystal's structure and ground state.", "The magnetic order is undecided, since the lowest states are too close to rank with confidence."]}, "run_times": {"this_property": ["r²SCAN relaxation in a fixed cell, 5 runs (28 atoms, 196 k-points, spin-polarised): from 82 s (2 steps) to 2.5 min (5 steps) on 16 vCPUs (AMD EPYC), summing to 9.4 min."]}}